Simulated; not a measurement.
{"material": "amorphous SiO₂/largely crystalline HfO₂ with an oxide layer of 50% La and 50% Li", "family": "dipole layers between amorphous silica and largely crystalline hafnia", "design": {"dopant": "La", "codopant": "Li", "share": 50}, "added_cations_1e14_per_cm2": {"La": 3.63, "Li": 3.63}, "method": "Learned potentials made this structure. NEP89 quenched the two films, and PET-MAD relaxed them, and then, with every mass set to 25 u, melted the middle of the stack at 5000 K, held it at 3200 K for 4.5 ps, cooled it to 1400 K in 9 ps and then to 100 K, and relaxed it. r²SCAN at 500 eV (PAW, Γ point, dipole correction) then relaxed it for up to 12 steps, towards 0.12 eV/Å. Atoms tagged 0 stayed where the potentials put them, and those tagged 2 moved as one body. The undoped stacks' and crystalline oxides' values were calculated beforehand in the DFT code, with the same PAW files. A threshold shift is the vacuum step of a blank, which is the same stack with a layer of HfO₂, less this stack's.", "check_against_measurements": "This method missed its check: for six elements, differences between mean shifts were 0.32 V off, where 0.25 was allowed and predicting no change gives 0.44. That supports a large change's direction, and not its size. The other quantities are unchecked. No measured shift was compared for Li.", "limits": "There is no silicon channel, gate metal or fixed charge, and the layer was put at the interface by hand. The potentials have no explicit long-range electrostatics. PET-MAD's energies favour large dipoles more than r²SCAN's do, so it probably exaggerates differences between layers. The slab's free faces can set its gap. The melt's height is fixed by an assumed volume for each oxide, which the added thickness mostly repeats.", "note": "This is one small glass. Its step scatters from glass to glass by 0.6 to 1.2 V, depending on the layer, so only the mean of many is a prediction. A state's shares are as the DFT code divides it among the atoms, and another division would give other shares.", "zero_of_the_shifts": "The blank only adds HfO₂ to HfO₂, which should shift nothing, yet its vacuum step lies 0.26 ± 0.05 V from that of the stack with no layer, for an unknown cause. So the zero of these shifts is unsure by about that much, and those from the blank were mostly more negative than the measured ones.", "threshold_shift_of_all_cells_V": {"mean": -0.989, "standard_error": 0.079, "cells": 128, "mean_from_the_stack_with_no_layer": -0.724}, "r2SCAN": {"vacuum_step_hafnia_less_silica_eV": 0.041, "slab_gap_eV": 3.979, "highest_filled_state_shares": {"O": 0.96, "Si": 0.0, "Hf": 0.04, "La": 0.0, "Li": 0.0}, "lowest_empty_state_shares": {"O": 0.38, "Si": 0.03, "Hf": 0.18, "La": 0.4, "Li": 0.01}, "threshold_shift_V": -1.685, "largest_force_left_eV_per_angstrom": 0.086, "dopants": {"La": {"effective_coordination_number": 4.43, "oxygen_bond_angstrom": 2.388, "share_of_its_oxygens_on_Si": 0.06, "share_of_its_oxygens_on_Hf": 0.94}, "Li": {"effective_coordination_number": 3.59, "oxygen_bond_angstrom": 1.94, "share_of_its_oxygens_on_Si": 0.58, "share_of_its_oxygens_on_Hf": 0.67}}, "Si_O_Si_bridges": 44, "oxygens_on_one_Si": 8, "O_O_bonds": 0}, "structure_from_the_learned_potentials": {"cell_angstrom": [10.5, 10.5, 28.0], "elements": "O Si Si O O Si Si O O Si O O Si O O O O O Si O O O O O O O O O Si O O Si O O O Si Si O O O Si O O O Si O O Si O O Si Si Si O Si O O O O Si O O Si Si Si O Si Si O O O O O O Hf O Hf Hf O O O O Hf Hf O Hf O O O O O O Hf Hf O O Hf Hf O O Hf O O Hf Hf O O O O Hf Hf O O Hf O O Hf O O O O O Hf O O Hf O Hf O Hf O O O O Hf O O O Hf O O O O Hf O La La Li O La O O O La Li O O Li O Li", "tags": "0111010000010110100011110101010100000000111101111010001110010101110110011122112221212211122212112211221222211112112111221212121112222212112211211111111111111111", "positions_angstrom": [[0.079, 10.281, 7.418], [0.299, 7.263, 14.284], [7.134, 5.579, 10.581], [1.152, 3.677, 9.557], [1.404, 2.57, 7.215], [6.408, 3.167, 8.825], [5.028, 10.358, 6.783], [2.867, 2.865, 5.104], [10.083, 4.404, 7.438], [9.795, 4.608, 5.827], [2.537, 8.238, 8.187], [9.16, 7.483, 14.121], [1.362, 2.436, 5.593], [9.217, 9.032, 11.352], [4.759, 0.348, 10.681], [9.0, 10.304, 5.259], [8.006, 6.898, 10.241], [5.268, 10.115, 8.362], [1.043, 3.939, 8.014], [8.203, 4.44, 5.476], [8.71, 9.067, 8.799], [7.698, 4.67, 11.791], [9.944, 3.31, 11.367], [0.863, 9.24, 9.842], [4.459, 1.349, 6.479], [0.543, 0.218, 12.269], [0.972, 0.906, 5.203], [4.539, 8.175, 9.999], [0.024, 10.211, 5.781], [1.34, 4.965, 11.901], [4.045, 9.175, 6.25], [5.371, 1.855, 10.624], [6.815, 3.069, 7.259], [0.403, 8.743, 5.26], [2.076, 5.134, 7.62], [9.358, 0.05, 8.471], [3.682, 5.298, 7.842], [0.218, 3.483, 5.066], [10.279, 6.094, 5.377], [7.656, 1.917, 5.14], [4.344, 6.674, 10.533], [0.916, 7.407, 12.745], [1.364, 3.753, 16.81], [2.077, 2.501, 11.682], [0.621, 7.326, 6.0], [3.976, 5.58, 9.406], [6.956, 1.994, 9.909], [5.314, 9.576, 9.867], [6.777, 9.276, 10.49], [2.228, 7.192, 5.789], [10.479, 10.02, 10.966], [4.264, 2.882, 5.951], [7.805, 0.562, 6.005], [8.265, 0.832, 7.55], [8.772, 3.567, 12.455], [4.877, 2.829, 9.375], [6.904, 4.656, 9.279], [6.435, 10.212, 6.0], [4.238, 3.925, 7.208], [1.612, 6.515, 11.61], [4.31, 6.599, 7.088], [1.143, 6.778, 10.055], [3.308, 7.849, 6.798], [1.034, 3.575, 11.145], [1.113, 7.922, 8.885], [9.75, 0.678, 9.924], [7.058, 3.302, 5.688], [8.17, 8.514, 10.224], [3.235, 6.709, 11.691], [5.545, 3.432, 5.071], [0.199, 7.421, 7.584], [0.679, 5.809, 14.893], [2.337, 10.003, 17.793], [5.711, 6.095, 11.227], [3.993, 3.649, 21.408], [0.111, 3.652, 22.882], [8.049, 8.812, 15.188], [7.24, 4.361, 16.383], [5.408, 5.404, 20.925], [2.879, 5.399, 21.12], [2.553, 0.148, 22.931], [9.071, 5.216, 16.524], [6.657, 1.898, 22.508], [5.16, 5.355, 18.797], [8.13, 5.399, 21.12], [6.658, 8.897, 22.509], [6.606, 5.544, 14.821], [8.884, 0.074, 19.319], [0.869, 7.61, 17.993], [7.802, 7.147, 22.932], [5.362, 3.652, 22.88], [5.406, 1.902, 20.923], [3.208, 3.902, 16.089], [1.408, 8.896, 22.51], [8.738, 2.771, 16.234], [0.081, 0.832, 17.474], [1.408, 5.398, 22.511], [3.994, 7.149, 21.409], [3.361, 2.762, 14.396], [6.189, 8.31, 15.036], [1.407, 1.898, 22.508], [0.112, 0.152, 22.882], [3.887, 5.446, 14.796], [9.245, 3.649, 21.408], [9.244, 7.15, 21.409], [0.111, 7.153, 22.884], [0.157, 1.903, 20.925], [4.098, 3.616, 19.344], [9.411, 3.364, 19.126], [0.633, 9.226, 17.045], [7.935, 8.886, 18.813], [2.88, 8.898, 21.12], [0.461, 2.245, 14.384], [8.87, 1.778, 18.072], [7.803, 0.148, 22.931], [3.989, 2.191, 17.085], [5.079, 6.784, 15.845], [6.441, 3.782, 18.206], [2.552, 7.146, 22.933], [2.879, 1.9, 21.119], [6.915, 1.214, 17.849], [8.129, 8.899, 21.12], [1.985, 1.479, 13.384], [2.554, 3.648, 22.934], [4.158, 7.116, 19.311], [9.243, 0.15, 21.407], [4.152, 0.396, 19.268], [5.359, 2.024, 18.716], [6.097, 9.023, 18.183], [3.993, 0.15, 21.407], [5.361, 0.153, 22.881], [0.159, 5.403, 20.926], [8.13, 1.9, 21.118], [5.361, 7.152, 22.884], [4.12, 8.914, 18.418], [0.158, 8.902, 20.924], [8.909, 8.944, 17.02], [9.154, 4.369, 13.777], [6.658, 5.398, 22.51], [5.408, 8.902, 20.925], [0.716, 8.57, 15.171], [8.819, 7.177, 19.311], [7.804, 3.648, 22.933], [10.329, 3.964, 15.388], [6.153, 2.948, 15.197], [1.912, 1.593, 18.63], [5.231, 4.252, 13.375], [8.363, 1.494, 10.998], [3.259, 0.142, 14.033], [10.419, 5.675, 18.437], [3.974, 8.239, 16.601], [3.919, 5.337, 17.265], [8.169, 2.136, 12.754], [4.927, 0.822, 15.166], [7.784, 1.958, 14.69], [6.359, 6.164, 17.323], [8.011, 0.101, 14.593], [9.509, 0.871, 13.576], [5.27, 2.405, 12.082], [8.191, 5.944, 13.952]]}, "structure_after_r2SCAN": {"cell_angstrom": [10.5, 10.5, 28.0], "elements": "O Si Si O O Si Si O O Si O O Si O O O O O Si O O O O O O O O O Si O O Si O O O Si Si O O O Si O O O Si O O Si O O Si Si Si O Si O O O O Si O O Si Si Si O Si Si O O O O O O Hf O Hf Hf O O O O Hf Hf O Hf O O O O O O Hf Hf O O Hf Hf O O Hf O O Hf Hf O O O O Hf Hf O O Hf O O Hf O O O O O Hf O O Hf O Hf O Hf O O O O Hf O O O Hf O O O O Hf O La La Li O La O O O La Li O O Li O Li", "tags": "0111010000010110100011110101010100000000111101111010001110010101110110011122112221212211122212112211221222211112112111221212121112222212112211211111111111111111", "positions_angstrom": [[0.079, 10.281, 7.418], [0.233, 7.285, 14.29], [7.108, 5.591, 10.567], [1.102, 3.678, 9.554], [1.404, 2.57, 7.215], [6.402, 3.159, 8.823], [5.028, 10.358, 6.783], [2.867, 2.865, 5.104], [10.083, 4.404, 7.438], [9.795, 4.608, 5.827], [2.537, 8.238, 8.187], [9.098, 7.503, 14.109], [1.362, 2.436, 5.593], [9.21, 9.008, 11.32], [4.785, 0.337, 10.693], [9.0, 10.304, 5.259], [8.014, 6.875, 10.187], [5.268, 10.115, 8.362], [1.043, 3.939, 8.014], [8.203, 4.44, 5.476], [8.704, 9.069, 8.775], [7.663, 4.701, 11.785], [9.861, 3.29, 11.34], [0.865, 9.247, 9.838], [4.459, 1.349, 6.479], [0.507, 0.217, 12.275], [0.972, 0.906, 5.203], [4.471, 8.182, 10.005], [0.024, 10.211, 5.781], [1.236, 4.957, 11.895], [4.045, 9.175, 6.25], [5.369, 1.853, 10.609], [6.815, 3.069, 7.259], [0.403, 8.743, 5.26], [2.076, 5.134, 7.62], [9.358, 0.05, 8.471], [3.682, 5.298, 7.842], [0.218, 3.483, 5.066], [10.279, 6.094, 5.377], [7.656, 1.917, 5.14], [4.307, 6.675, 10.539], [0.883, 7.405, 12.754], [1.29, 3.771, 16.809], [1.993, 2.481, 11.67], [0.621, 7.326, 6.0], [3.966, 5.575, 9.404], [6.969, 2.012, 9.916], [5.296, 9.557, 9.868], [6.754, 9.206, 10.458], [2.228, 7.192, 5.789], [10.467, 10.013, 10.97], [4.264, 2.882, 5.951], [7.805, 0.562, 6.005], [8.265, 0.832, 7.55], [8.728, 3.612, 12.472], [4.871, 2.775, 9.32], [6.863, 4.661, 9.269], [6.435, 10.212, 6.0], [4.238, 3.925, 7.208], [1.565, 6.499, 11.625], [4.31, 6.599, 7.088], [1.128, 6.784, 10.059], [3.308, 7.849, 6.798], [0.96, 3.561, 11.142], [1.111, 7.925, 8.893], [9.752, 0.674, 9.917], [7.058, 3.302, 5.688], [8.167, 8.493, 10.193], [3.195, 6.656, 11.692], [5.545, 3.432, 5.071], [0.199, 7.421, 7.584], [0.604, 5.843, 14.93], [2.221, 10.065, 17.742], [5.696, 6.13, 11.204], [3.813, 3.687, 21.395], [-0.069, 3.69, 22.869], [7.985, 8.846, 15.171], [7.128, 4.41, 16.421], [5.228, 5.442, 20.912], [2.699, 5.437, 21.107], [2.373, 0.186, 22.918], [8.982, 5.231, 16.546], [6.476, 1.936, 22.495], [4.995, 5.397, 18.793], [7.95, 5.437, 21.107], [6.477, 8.935, 22.495], [6.558, 5.607, 14.84], [8.688, 0.122, 19.302], [0.778, 7.681, 17.99], [7.622, 7.185, 22.919], [5.182, 3.69, 22.867], [5.226, 1.94, 20.91], [3.131, 3.936, 16.064], [1.228, 8.934, 22.497], [8.632, 2.807, 16.209], [-0.062, 0.864, 17.487], [1.227, 5.436, 22.498], [3.814, 7.187, 21.396], [3.253, 2.836, 14.35], [6.107, 8.399, 15.05], [1.227, 1.936, 22.495], [-0.068, 0.19, 22.868], [3.836, 5.492, 14.766], [9.064, 3.687, 21.395], [9.064, 7.188, 21.395], [-0.069, 7.191, 22.871], [-0.023, 1.94, 20.912], [3.911, 3.66, 19.317], [9.263, 3.396, 19.076], [0.518, 9.276, 17.03], [7.8, 8.913, 18.802], [2.7, 8.936, 21.107], [0.382, 2.26, 14.39], [8.72, 1.803, 18.051], [7.623, 0.185, 22.918], [3.872, 2.233, 17.069], [4.986, 6.835, 15.84], [6.294, 3.834, 18.237], [2.372, 7.184, 22.92], [2.699, 1.938, 21.106], [6.739, 1.277, 17.784], [7.949, 8.937, 21.107], [1.933, 1.526, 13.421], [2.373, 3.686, 22.921], [3.975, 7.144, 19.289], [9.063, 0.188, 21.394], [4.006, 0.443, 19.249], [5.22, 2.074, 18.728], [5.956, 9.065, 18.208], [3.812, 0.187, 21.394], [5.181, 0.191, 22.868], [-0.022, 5.441, 20.913], [7.949, 1.938, 21.105], [5.181, 7.19, 22.871], [3.973, 8.951, 18.423], [-0.022, 8.94, 20.911], [8.796, 8.978, 17.009], [9.157, 4.44, 13.753], [6.478, 5.436, 22.497], [5.228, 8.94, 20.912], [0.64, 8.606, 15.159], [8.683, 7.203, 19.294], [7.623, 3.686, 22.92], [10.238, 3.982, 15.424], [6.047, 3.002, 15.236], [1.796, 1.665, 18.596], [5.198, 4.26, 13.402], [8.489, 1.678, 10.967], [3.181, 0.176, 14.105], [10.312, 5.734, 18.461], [3.907, 8.321, 16.586], [3.804, 5.396, 17.22], [8.11, 2.19, 12.777], [4.862, 0.724, 15.292], [7.67, 1.989, 14.71], [6.229, 6.208, 17.339], [7.964, 0.135, 14.594], [9.454, 0.921, 13.61], [5.207, 2.468, 12.028], [8.135, 5.972, 13.96]]}, "run_times": ["melt and quench of 2 cells with the learned potential PET-MAD, 64 runs (160 atoms): 3,018 to 5,734 s each on 4 vCPUs (AMD EPYC, Intel Xeon).", "r²SCAN relaxation, 128 runs (160 atoms): 147 to 932 s each on 16 vCPUs (AMD EPYC, Intel Xeon).", "HSE06 single point, 4 runs (160 atoms): 391 to 880 s each on 16 vCPUs (AMD EPYC, Intel Xeon)."]}